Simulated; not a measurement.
{"formula": "MgPt3B", "space_group": "R-3m", "property": "plasma frequency and Fermi velocity", "method": {"name": "r²SCAN", "program": "The DFT code and BoltzTraP2 26.3.1", "known_error": "In our tests on 28 metals, its plasma frequencies missed the measured ones by 13% in the median and were mostly too high, most of all in the magnets Fe and FeSn, at 1.7 and 2.6 times the measured."}, "notes": ["BoltzTraP2 interpolated the bands from 489 irreducible k-points. The sums over the Fermi surface are at 300 K, without spin–orbit coupling. The plasma frequency is Drude's, unscreened. All electrons are taken to have one mean free path λ, which isn't calculated. Correlations that make electrons heavier are left out."], "structure": {"cell": {"a": 5.577, "c": 16.302}, "sites": [["Mg", "6c", 0, 0, 0.1069], ["Pt", "18h", 0.1656, 0.8344, 0.4217], ["B", "6c", 0, 0, 0.331]], "relaxed_in": "r²SCAN", "starting_structure": "a calculated one from the Open Quantum Materials Database"}, "values": {"plasma_frequency_eV": 4.37, "rms_fermi_velocity_1e5_m_per_s": 7.55, "resistivity_times_mean_free_path_1e-16_ohm_m2": 20.3, "lowest_plasma_frequency_eV": 3.44, "highest_plasma_frequency_eV": 5.79, "resistivity_times_mean_free_path_along_best_axis_1e-16_ohm_m2": 12.3, "resistivity_times_mean_free_path_along_worst_axis_1e-16_ohm_m2": 30.2}, "ground_state": {"method": "r²SCAN", "program": "dft", "energy_above_hull_meV_per_atom": 24, "magnetic_order": "none"}, "notes_on_the_results": {"notes": ["The plasma frequency is 3.44 eV in the ab plane and 5.79 along c, with a root mean square of 4.37. On their own k-mesh, these sums have 0.19 states per eV and atom at the Fermi level.", "The resistivity times λ is 30.2 × 10⁻¹⁶ Ω m² in the ab plane and 12.3 along c, with a harmonic mean of 20.3."]}, "run_times": {"this_property": ["r²SCAN single point with band energies (10 atoms, 7×7×7 k-mesh, bands at 72 k-points): 15 s on 4 vCPUs (AMD EPYC).", "r²SCAN single point with band energies, 4 runs (10 atoms, 7×7×7 k-mesh): from 9 s (bands at 165 k-points) to 14 s (bands at 320 k-points) on 16 vCPUs (AMD EPYC), summing to 48 s.", "BoltzTraP2, band interpolation and Boltzmann transport, 3 runs (10 atoms, 5 bands): from 8 s (165 irreducible k-points) to 14 s (489 irreducible k-points) on 4 vCPUs (AMD EPYC), summing to 33 s.", "Together these used 16 vCPU-minutes."]}}